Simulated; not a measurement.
{"formula": "VMoO5", "space_group": "P4/nmm", "property": "relaxed structure and ground state", "method": {"name": "BLYP", "program": "dft", "in_general": "The crystal is relaxed with density functional theory in a plane-wave PAW code, using BLYP, a GGA functional, with spin. DFT starts from a learned potential's guess (PET-MAD or PET-OMat) where that lies near the starting structure, and from the starting structure too where the guess goes far. A few collinear magnetic orders are tried wherever a moment survives, and the relaxation keeps the starting symmetry unless such an order lowers it. All this is at 0 K, for perfectly ordered crystals, without zero-point energy, spin–orbit coupling, a Hubbard U or long-range dispersion forces."}, "caution": "Some of these results are doubtful; see the notes after them.", "values": {"volume_Å3_per_atom": 16.39, "density_g_per_cm3": 3.28, "formation_energy_eV_per_atom": -2.334, "band_gap_eV": 0.84, "least_direct_gap_eV": 0.84, "magnetic_order": "antiferromagnetic", "net_spin_moment_μB_per_formula_unit": 0.0, "largest_atomic_spin_moment_μB": 0.51}, "structure": {"origin_choice": 2, "cell": {"a": 6.71, "c": 5.097}, "sites": [["V", "2c", 0.25, 0.25, 0.3078], ["Mo", "2a", 0.75, 0.25, 0], ["O", "2c", 0.25, 0.25, 0.6212], ["O", "8i", 0.25, 0.5328, 0.2037]], "relaxed_in": "BLYP", "starting_structure": "a measured one from the Crystallography Open Database", "before_relaxation": {"space_group": "P4/n", "origin_choice": 2, "cell": {"a": 6.608, "c": 4.265}, "sites": [["V", "2c", 0.25, 0.25, 0.3395], ["Mo", "2a", 0.25, 0.75, 0], ["O", "2c", 0.25, 0.25, 0.7327], ["O", "8g", 0.0377, 0.7034, 0.7597]]}}, "measured": ["The calculation began from the structure of COD 1535988 (Acta Chemica Scandinavica 20, 722, 1966)."], "notes_on_the_results": {"notes": ["Relaxed VMoO₅: space group P4/nmm, 14 atoms in the primitive cell, 16.39 Å³ per atom, 3.28 g/cm³", "The crystal began in space group P4/n with 14 atoms in the primitive cell, and ended within 0.03 Å of this higher symmetry.", "Neighbours: V has 5 O (1 at 1.60 and 4 at 1.97 Å) [VO₅ square pyramid]. Mo has 4 O at 1.79 Å [MoO₄ tetrahedron]. O1 has 1 V at 1.60 Å. O2 has 1 Mo at 1.79 Å and 1 V at 1.97 Å (Mo–O–V 160°). The shortest V–Mo distance is 3.70 Å.", "The strongest bonds, judged by their lengths, form layers, and the shortest contact between those is V–O at 3.50 Å.", "DFT ends in this structure both from the starting structure and from a learned potential's guess.", "Formation energy: −2.334 eV per atom, from bcc V (space group Im-3m), bcc Mo (space group Im-3m) and O₂ molecules.", "Magnetism: antiferromagnetic, with no net moment. Spins are parallel out to 5.10 Å, and opposed in all of the V–V pairs at 5.13 Å and in all at 5.69 Å. The spins form alternating (100) layers, 3.4 Å apart. The moments within atomic spheres, whose radii are about 0.4 of each atom's shortest bond and so grow with it, are V ±0.51, O1 ±0.06 μB.", "No state is clearly lower than this one, of those found from 17 collinear starts. On the structure relaxed from parallel spins, rougher runs with fewer k-points give the states these energies in meV per V, by the share of V–V pairs that are opposed: all at 5.10 Å, none at 5.14 Å and none at 6.73 Å, −65; this order (none at 5.10 Å, all at 5.14 Å and none at 6.73 Å), −65; none at 5.10 Å, half at 5.14 Å and half at 6.73 Å, −39; all at 5.10 Å, half at 5.14 Å and all at 6.73 Å, −35; parallel, 0. With each relaxed and with the full k-points, this state lies 69 meV per V below parallel spins. The list leaves out further states, from −35 up. In the list, the state at 0 is a metal.", "Band gap (BLYP): 0.84 eV, direct, at M. The valence bands are as high at A, to within 0.01 eV."], "on_the_method": {"caveats": ["Its layers, chains or molecules are all but unbound in this functional, so its volume probably depends on where the relaxation stopped."]}}, "run_times": {"this_calculation": ["BLYP single point, 17 runs: from 4 s (14 atoms, 90 k-points, spin-polarised, light settings) to 34 s (14 atoms, 72 k-points, spin-polarised, light settings) on 4 vCPUs, summing to 3.9 min.", "BLYP single point, 5 runs (28 atoms, spin-polarised, light settings): from 6 s (36 k-points) to 12 s (48 k-points) on 16 vCPUs (AMD EPYC), summing to 40 s.", "BLYP relaxation, 11 runs: from 5 s (14 atoms, 72 k-points, spin-polarised, 2 steps) to 29 s (14 atoms, 90 k-points, spin-polarised, 9 steps) on 16 vCPUs (AMD EPYC), summing to 3.1 min.", "BLYP relaxation (14 atoms, 48 k-points, spin-polarised, 9 steps): 12 s on 4 vCPUs (AMD EPYC).", "BLYP single point with band energies (14 atoms, 160 k-points, bands at 87 k-points, spin-polarised): 18 s on 16 vCPUs (AMD EPYC).", "BLYP single point with band energies (14 atoms, 160 k-points, bands at 13 k-points, spin-polarised): 38 s on 4 vCPUs (Intel Xeon).", "Together these used 83 vCPU-minutes."]}}